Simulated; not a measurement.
{"formula": "DyAl", "space_group": "Pbcm", "property": "electron–phonon coupling and superconductivity", "method": {"name": "Harmonic phonons and their coupling to the electrons by linear response in r²SCAN, without spin–orbit coupling, and then the isotropic Eliashberg equations, with an assumed μ* of 0.13, the conventional value (arXiv:cond-mat/9604124), which we take at the phonons' root mean square energy", "program": "our DFT code", "known_error": "In our tests on 39 superconductors it gave 0.3 to 5.5 times the measured transition temperature, and typically 1.3 times, on 20 its λ was typically 1.5 times the value inferred from experiment, and a few metals that hardly superconduct, or don't, got transitions of up to 12 K, but no crystal in those tests has 4f moments."}, "notes": ["The mesh of phonons stands for a supercell 11 Å wide. The electrons' smearing of 0.4 eV, with which the phonons were calculated, can hide a weak charge-density wave. For the sums over the Fermi surface, the phonons and their coupling were interpolated onto a much denser mesh.", "The 4f moments of Dy, which would break the pairs and could remove any transition, are left out.", "A transition temperature of zero means that none was found down to 0.1 K.", "The remaining notes are on the crystal's structure and ground state.", "Dy is calculated as trivalent, with its 4f electrons held in the core, so their moment and levels are left out. Its PAW file is pslibrary's, regenerated with an added f projector that was set by agreement with VASP."], "caution": "Some of these results are doubtful; see the notes after them.", "values": {"electron_phonon_coupling_lambda": 0.31, "lambda_by_the_element_that_moves": {"Dy": 0.22, "Al": 0.09}, "three_lowest_branches_share_of_lambda_percent": 11, "most_strongly_coupled_share_of_the_zone_that_gives_half_of_lambda_percent": 41, "superconducting_temperature_without_4f_moments_K": 0.0, "superconducting_temperature_at_other_mu_star_without_4f_moments_K": {"0.10": 0, "0.16": 0}, "superconducting_temperature_anisotropic_without_4f_moments_K": 0.0, "sommerfeld_coefficient_with_phonon_enhancement_mJ_per_K2_per_mol_of_formula_units": 3.2, "states_of_both_spins_at_fermi_level_per_eV_per_atom": 0.52, "plasma_energy_eV": 2.3, "root_mean_square_fermi_speed_1e6_m_per_s": 0.3, "coupling_weighted_logarithmic_mean_phonon_energy_meV": 13, "coupling_weighted_root_mean_square_phonon_energy_meV": 18, "lambda_times_mean_square_phonon_energy_meV2": 100, "phonon_energy_below_which_half_of_lambda_lies_meV": 12, "highest_phonon_energy_meV": 43}, "structure": {"cell": {"a": 5.812, "b": 11.384, "c": 5.596}, "sites": [["Dy", "4d", 0.0967, 0.1669, 0.25], ["Dy", "4d", 0.336, 0.4851, 0.25], ["Al", "4c", 0.5666, 0.25, 0], ["Al", "4d", 0.1638, 0.9008, 0.25]], "relaxed_in": "r²SCAN", "starting_structure": "a calculated one from the Materials Project"}, "ground_state": {"method": "r²SCAN", "program": "our DFT code", "energy_above_hull_meV_per_atom": 0, "magnetic_order_without_4f_moments": "none"}, "notes_on_the_results": {"notes": ["With an eighth of the points on the mesh for the Fermi surface, λ comes out within 1%. The full mesh's density of states is within 3% of the converged one. The phonons' own mesh wasn't refined. At q = (0, 0.5, 0), q = (0, 0.5, 0.5), q = (0.5, 0, 0), q = (0.5, 0, 0.5), q = (0.5, 0.5, 0) and q = (0.5, 0.5, 0.5) in the reciprocal axes of the cell that is given, where a distortion would double the primitive cell, the phonons are merely interpolated, so an instability there could be missed.", "The remaining notes are on the crystal's structure and ground state.", "Learned potentials relaxed some other structures of this formula and put them higher, and DFT didn't calculate them, so one may still be lower."]}, "run_times": {"this_property": ["Our DFT code, r²SCAN single point (16 atoms, 24 k-points): 13 s on 4 vCPUs (AMD EPYC).", "Our DFT code, r²SCAN single point (16 atoms, 252 k-points): 12 s on 16 vCPUs (AMD EPYC).", "Our DFT code, r²SCAN relaxation (16 atoms, 100 k-points, 2 steps): 9 s on 16 vCPUs (AMD EPYC).", "Our DFT code, r²SCAN DFPT electron–phonon coupling with its ground state, Boltzmann resistivity and Eliashberg equations (16 atoms, 108 k-points, 4-point q-mesh, 2,048-point fine k- and q-mesh): 2.2 h on 60 vCPUs (Intel Xeon).", "Together these used 132 vCPU-hours."]}}